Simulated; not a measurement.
{"series": "Binding of L, with a charge of 0, to give Ga(III) with 2 × L, at a net charge of +3", "what_changes": "the ligand L", "about": "These values are gathered from the members' own records, and the series may have further members that aren't given here. A pair of members is compared in the methods that have both. The methods disagree on it if two put it in opposite orders, each by more than any stated margin, and it's otherwise too close to tell if one is within that margin. Signs are counted likewise. A percentage is null where the mean size is within the margin. Agreement between methods doesn't show that they're right.", "quantities": [{"quantity": "log₁₀ K of binding, with 12 outer waters", "methods_and_checks": ["Single points in def2-TZVPD and SMD water, with any CCSD(T) in a local approximation (DLPNO) and near its basis limit, on B3LYP-D4's structures and vibrations of the lowest forms that a learned potential proposed, at 25 °C. Any CCSD(T) has ωB97M-V's outer waters. All methods share their arrangements, which scatter by about 6 kJ/mol a solute, so small differences between members may be chance. Against 553 binding constants that were measured, or follow from measured constants, ωB97M-V's values with 12 outer waters were 2.5 powers of ten off on average (50% of their mean size), with a mean error of +1.8. The other methods' average misses were: PBE0-D3(BJ) 3.3, r²SCAN-D4 2.9, CCSD(T) 2.5 (on 131). Between like-charged cases that differ only in the ion or the ligand, the 2741 changes were off by 67% of their measured mean size, and 92% of the 1754 of a power of ten or more had the right sign. Within one oxidation state, the 2708 changes were off by 67% of their measured mean size, and 92% of the 1736 of a power of ten or more had the right sign. The check of ωB97M-V, whose marks were 2 powers of ten, 50% and 85%, was missed."], "members": [{"member": "1,2,4-triazole, as C₂H₃N₃", "note": "[Ga(C₂H₃N₃)(H₂O)₅]³⁺ + C₂H₃N₃ ⇌ [Ga(C₂H₃N₃)₂(H₂O)₄]³⁺ + H₂O. Its record lists a doubt.", "ωB97M-V": -2.4, "PBE0-D3(BJ)": -1.8, "r²SCAN-D4": -2.6}, {"member": "ammonia, as NH₃", "note": "[Ga(NH₃)(H₂O)₅]³⁺ + NH₃ ⇌ [Ga(NH₃)₂(H₂O)₄]³⁺ + H₂O.", "ωB97M-V": 4.4, "PBE0-D3(BJ)": 4.6, "r²SCAN-D4": 3.8, "CCSD(T)": 4.8}, {"member": "benzotriazole, as C₆H₅N₃", "note": "[Ga(C₆H₅N₃)(H₂O)₅]³⁺ + C₆H₅N₃ ⇌ [Ga(C₆H₅N₃)₂(H₂O)₄]³⁺ + H₂O.", "ωB97M-V": 1.6, "PBE0-D3(BJ)": 1.4, "r²SCAN-D4": 0.6}, {"member": "ethanolamine, as C₂H₇NO", "note": "[Ga(C₂H₇NO)(H₂O)₄]³⁺ + C₂H₇NO ⇌ [Ga(C₂H₇NO)(C₂H₈NO)(OH)(H₂O)₂]³⁺ + H₂O.", "ωB97M-V": 3.3, "PBE0-D3(BJ)": 4.3, "r²SCAN-D4": 2.6}, {"member": "ethylenediamine, as C₂H₈N₂", "note": "[Ga(C₂H₈N₂)(H₂O)₄]³⁺ + C₂H₈N₂ ⇌ [Ga(C₂H₈N₂)₂(H₂O)₂]³⁺ + 2 H₂O. Its record lists a doubt.", "ωB97M-V": 9.8, "PBE0-D3(BJ)": 11.1, "r²SCAN-D4": 8.4, "CCSD(T)": 11.0}, {"member": "hydroxylamine, as NH₂OH", "note": "[Ga(NH₂OH)(H₂O)₅]³⁺ + NH₂OH ⇌ [Ga(NH₂OH)₂(H₂O)₄]³⁺ + H₂O.", "ωB97M-V": 5.1, "PBE0-D3(BJ)": 6.6, "r²SCAN-D4": 6.3, "CCSD(T)": 5.6}, {"member": "imidazole, as C₃H₄N₂", "note": "[Ga(C₃H₄N₂)(H₂O)₅]³⁺ + C₃H₄N₂ ⇌ [Ga(C₃H₄N₂)₂(H₂O)₄]³⁺ + H₂O.", "ωB97M-V": 3.8, "PBE0-D3(BJ)": 4.0, "r²SCAN-D4": 3.2}, {"member": "pyrazole, as C₃H₄N₂", "note": "[Ga(C₃H₄N₂)(H₂O)₅]³⁺ + C₃H₄N₂ ⇌ [Ga(C₃H₄N₂)₂(H₂O)₄]³⁺ + H₂O.", "ωB97M-V": 2.9, "PBE0-D3(BJ)": 3.0, "r²SCAN-D4": 2.8}], "agreement": {"margin": 0.5, "all methods": {"on_each_member's_sign": {"agree": 8, "disagree": 0}, "on_each_pair's_order": {"agree": 24, "disagree": 0, "too_close_to_tell": 4}}, "PBE0-D3(BJ) against ωB97M-V": {"on_each_member's_sign": {"agree": 8, "disagree": 0}, "on_each_pair's_order": {"agree": 25, "disagree": 0, "too_close_to_tell": 3}, "mean_difference": 0.587, "mean_absolute_difference_as_percent_of_the_mean_size": 15.3, "mean_absolute_difference_in_changes_between_members_as_percent_of_their_mean_size": 19.2}, "r²SCAN-D4 against ωB97M-V": {"on_each_member's_sign": {"agree": 8, "disagree": 0}, "on_each_pair's_order": {"agree": 25, "disagree": 0, "too_close_to_tell": 3}, "mean_difference": -0.425, "mean_absolute_difference_as_percent_of_the_mean_size": 17.4, "mean_absolute_difference_in_changes_between_members_as_percent_of_their_mean_size": 22.4}, "CCSD(T) against ωB97M-V": {"on_each_member's_sign": {"agree": 3, "disagree": 0}, "on_each_pair's_order": {"agree": 3, "disagree": 0}, "mean_difference": 0.7, "mean_absolute_difference_as_percent_of_the_mean_size": 10.9, "mean_absolute_difference_in_changes_between_members_as_percent_of_their_mean_size": 14.8}}}, {"quantity": "log₁₀ K of binding, with no outer waters", "methods_and_checks": ["Single points in def2-TZVPD and SMD water, with any CCSD(T) in a local approximation (DLPNO) and near its basis limit, on B3LYP-D4's structures and vibrations of the lowest forms that a learned potential proposed, at 25 °C. Each species' form was chosen by ωB97M-V, allowing for outer waters, and so needn't be its lowest without them, or in another method. Against 553 binding constants that were measured, or follow from measured constants, ωB97M-V's values with no outer waters were 9.3 powers of ten off on average (185% of their mean size), with a mean error of +9.3. The other methods' average misses were: PBE0-D3(BJ) 10.0, r²SCAN-D4 10.1, LC-ωPBE-D3(BJ) 10.4, CCSD(T) 9.1 (on 188). Between like-charged cases that differ only in the ion or the ligand, the 2741 changes were off by 121% of their measured mean size, and 93% of the 1754 of a power of ten or more had the right sign. Within one oxidation state, the 2708 changes were off by 120% of their measured mean size, and 93% of the 1736 of a power of ten or more had the right sign. The check of ωB97M-V, whose marks were 2 powers of ten, 50% and 85%, was missed."], "members": [{"member": "1,2,4-triazole, as C₂H₃N₃", "note": "[Ga(C₂H₃N₃)(H₂O)₅]³⁺ + C₂H₃N₃ ⇌ [Ga(C₂H₃N₃)₂(H₂O)₄]³⁺ + H₂O. Its record lists a doubt.", "ωB97M-V": 2.7, "PBE0-D3(BJ)": 3.4, "r²SCAN-D4": 2.8, "LC-ωPBE-D3(BJ)": 3.8}, {"member": "ammonia, as NH₃", "note": "[Ga(NH₃)(H₂O)₅]³⁺ + NH₃ ⇌ [Ga(NH₃)₂(H₂O)₄]³⁺ + H₂O.", "ωB97M-V": 7.5, "PBE0-D3(BJ)": 8.4, "r²SCAN-D4": 7.6, "LC-ωPBE-D3(BJ)": 8.5, "CCSD(T)": 7.8}, {"member": "benzotriazole, as C₆H₅N₃", "note": "[Ga(C₆H₅N₃)(H₂O)₅]³⁺ + C₆H₅N₃ ⇌ [Ga(C₆H₅N₃)₂(H₂O)₄]³⁺ + H₂O.", "ωB97M-V": 1.5, "PBE0-D3(BJ)": 1.8, "r²SCAN-D4": 1.3, "LC-ωPBE-D3(BJ)": 2.7}, {"member": "ethanolamine, as C₂H₇NO", "note": "[Ga(C₂H₇NO)(H₂O)₄]³⁺ + C₂H₇NO ⇌ [Ga(C₂H₇NO)(C₂H₈NO)(OH)(H₂O)₂]³⁺ + H₂O.", "ωB97M-V": 9.2, "PBE0-D3(BJ)": 10.2, "r²SCAN-D4": 10.0, "LC-ωPBE-D3(BJ)": 10.2}, {"member": "ethylenediamine, as C₂H₈N₂", "note": "[Ga(C₂H₈N₂)(H₂O)₄]³⁺ + C₂H₈N₂ ⇌ [Ga(C₂H₈N₂)₂(H₂O)₂]³⁺ + 2 H₂O. Its record lists a doubt.", "ωB97M-V": 16.0, "PBE0-D3(BJ)": 17.5, "r²SCAN-D4": 15.8, "LC-ωPBE-D3(BJ)": 18.7, "CCSD(T)": 17.3}, {"member": "hydroxylamine, as NH₂OH", "note": "[Ga(NH₂OH)(H₂O)₅]³⁺ + NH₂OH ⇌ [Ga(NH₂OH)₂(H₂O)₄]³⁺ + H₂O.", "ωB97M-V": 5.1, "PBE0-D3(BJ)": 5.8, "r²SCAN-D4": 5.8, "LC-ωPBE-D3(BJ)": 5.8, "CCSD(T)": 5.5}, {"member": "imidazole, as C₃H₄N₂", "note": "[Ga(C₃H₄N₂)(H₂O)₅]³⁺ + C₃H₄N₂ ⇌ [Ga(C₃H₄N₂)₂(H₂O)₄]³⁺ + H₂O.", "ωB97M-V": 5.4, "PBE0-D3(BJ)": 5.8, "r²SCAN-D4": 5.1, "LC-ωPBE-D3(BJ)": 6.7}, {"member": "pyrazole, as C₃H₄N₂", "note": "[Ga(C₃H₄N₂)(H₂O)₅]³⁺ + C₃H₄N₂ ⇌ [Ga(C₃H₄N₂)₂(H₂O)₄]³⁺ + H₂O.", "ωB97M-V": 3.2, "PBE0-D3(BJ)": 3.7, "r²SCAN-D4": 2.9, "LC-ωPBE-D3(BJ)": 4.4}], "agreement": {"margin": 0.5, "all methods": {"on_each_member's_sign": {"agree": 8, "disagree": 0}, "on_each_pair's_order": {"agree": 26, "disagree": 1, "too_close_to_tell": 1}}, "PBE0-D3(BJ) against ωB97M-V": {"on_each_member's_sign": {"agree": 8, "disagree": 0}, "on_each_pair's_order": {"agree": 26, "disagree": 0, "too_close_to_tell": 2}, "mean_difference": 0.75, "mean_absolute_difference_as_percent_of_the_mean_size": 11.9, "mean_absolute_difference_in_changes_between_members_as_percent_of_their_mean_size": 8.6}, "r²SCAN-D4 against ωB97M-V": {"on_each_member's_sign": {"agree": 8, "disagree": 0}, "on_each_pair's_order": {"agree": 26, "disagree": 0, "too_close_to_tell": 2}, "mean_difference": 0.0875, "mean_absolute_difference_as_percent_of_the_mean_size": 5.3, "mean_absolute_difference_in_changes_between_members_as_percent_of_their_mean_size": 9.4}, "LC-ωPBE-D3(BJ) against ωB97M-V": {"on_each_member's_sign": {"agree": 8, "disagree": 0}, "on_each_pair's_order": {"agree": 26, "disagree": 0, "too_close_to_tell": 2}, "mean_difference": 1.27, "mean_absolute_difference_as_percent_of_the_mean_size": 20.2, "mean_absolute_difference_in_changes_between_members_as_percent_of_their_mean_size": 11.0}, "CCSD(T) against ωB97M-V": {"on_each_member's_sign": {"agree": 3, "disagree": 0}, "on_each_pair's_order": {"agree": 3, "disagree": 0}, "mean_difference": 0.667, "mean_absolute_difference_as_percent_of_the_mean_size": 7.0, "mean_absolute_difference_in_changes_between_members_as_percent_of_their_mean_size": 9.2}}}, {"quantity": "the product's shortest bond from the centre to that ligand, in Å", "methods_and_checks": ["B3LYP-D4 in C-PCM water, with no outer waters. Each species' form was chosen by ωB97M-V, allowing for outer waters, and so needn't be its lowest without them, or in another method."], "members": [{"member": "1,2,4-triazole, as C₂H₃N₃", "note": "In [Ga(C₂H₃N₃)₂(H₂O)₄]³⁺.", "B3LYP-D4": 2.02}, {"member": "ammonia, as NH₃", "note": "In [Ga(NH₃)₂(H₂O)₄]³⁺.", "B3LYP-D4": 2.024}, {"member": "benzotriazole, as C₆H₅N₃", "note": "In [Ga(C₆H₅N₃)₂(H₂O)₄]³⁺.", "B3LYP-D4": 2.022}, {"member": "ethanolamine, as C₂H₇NO", "note": "In [Ga(C₂H₇NO)(C₂H₈NO)(OH)(H₂O)₂]³⁺.", "B3LYP-D4": 2.037}, {"member": "ethylenediamine, as C₂H₈N₂", "note": "In [Ga(C₂H₈N₂)₂(H₂O)₂]³⁺.", "B3LYP-D4": 2.057}, {"member": "hydroxylamine, as NH₂OH", "note": "In [Ga(NH₂OH)₂(H₂O)₄]³⁺.", "B3LYP-D4": 1.927}, {"member": "imidazole, as C₃H₄N₂", "note": "In [Ga(C₃H₄N₂)₂(H₂O)₄]³⁺.", "B3LYP-D4": 1.994}, {"member": "pyrazole, as C₃H₄N₂", "note": "In [Ga(C₃H₄N₂)₂(H₂O)₄]³⁺.", "B3LYP-D4": 1.998}]}]}